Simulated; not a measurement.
{"formula": "CuCd2InS4", "space_group": "I-42m", "property": "surface energy and band edges", "of": {"face": "(1 0 1)", "termination": "half a plane of Cu, with S at 0.62 Å beneath it as cut"}, "method": {"name": "r²SCAN on a slab", "program": "dft", "known_error": "In our r²SCAN tests on ten faces, ionisation energies were 0.8 eV too low on average and up to 1.7 (MgO and ZnO), and seven faces' affinities 0.4 eV off on average and up to 1.2; the surface energy is untested."}, "notes": ["The cut leaves half of one plane on each side, and a face that ends in a whole plane can have very different values.", "The cut breaks 5.5 Cd–S (2.54 Å) and 5.5 Cu–S (2.32 Å) bonds per nm², for the two new faces together.", "The slab is bare and stoichiometric. A learned potential (PET-OMat) chose its cut and starting positions, from which r²SCAN relaxed it, with its middle held. A reconstruction may have been missed.", "The remaining notes are on the crystal's structure and ground state.", "r²SCAN puts Cu's and Ag's filled d levels too high, so such a compound's gap is typically 0.6 to 1.1 eV too narrow, and can close."], "caution": "Some of these results are doubtful; see the notes after them.", "structure": {"cell": {"a": 5.68, "c": 11.516}, "sites": [["Cu", "2a", 0, 0, 0], ["Cd", "4d", 0, 0.5, 0.25], ["In", "2b", 0, 0, 0.5], ["S", "8i", 0.2372, 0.2372, 0.1152]], "relaxed_in": "r²SCAN", "starting_structure": "a calculated one, made by putting other elements into a structure from the Materials Project or the Crystallography Open Database and relaxing it with the learned potential PET-OMat", "slab": {"atoms": 64, "thickness_A": 20.4, "surface_cell": {"a": 5.68, "b": 12.84, "gamma": 90.0}}}, "values": {"surface_energy_J_per_m2": 0.52, "ionisation_energy_eV": 5.51, "electron_affinity_eV": 4.9, "gap_at_face_eV": 0.6, "tensile_surface_stress_averaged_over_directions_N_per_m": -0.2, "outer_atoms_move_out_from_slab_middle_A": {"Cu": -1.02}}, "ground_state": {"method": "r²SCAN", "program": "dft", "energy_above_hull_meV_per_atom": 11, "magnetic_order": "none"}, "notes_on_the_results": {"notes": ["Relaxing moves Cu atoms by up to 1.1 Å, so the values are of a face that has rearranged, and may no longer end as it was cut.", "A calculation of the band edges in HSE06 failed."]}, "run_times": {"this_property": ["The learned potential PET-OMat, first guess at the structure, which DFT may not use (8 atoms): 11 s on 4 vCPUs (AMD EPYC).", "The learned potential PET-OMat, screening and relaxations of candidate slabs, 3 runs (at most 128 atoms): from 53 s (1 face) to 4.1 min (13 faces) on 16 vCPUs (AMD EPYC), summing to 6.0 min.", "r²SCAN single point, 6 runs (cell with vacuum): from 19 s (32 atoms, 25 k-points) to 51 s (64 atoms, 15 k-points) on 16 vCPUs (AMD EPYC), summing to 3.2 min.", "r²SCAN single point, 7 runs: from 17 s (8 atoms, 144 k-points) to 40 s (24 atoms, 25 k-points, cell with vacuum) on 4 vCPUs (AMD EPYC), summing to 3.2 min.", "r²SCAN relaxation in a fixed cell, 6 runs (cell with vacuum): from 18 s (24 atoms, 16 k-points, 4 steps) to 70 s (64 atoms, 8 k-points, 4 steps) on 16 vCPUs (AMD EPYC), summing to 3.6 min.", "r²SCAN single point with band energies, 3 runs (cell with vacuum): from 39 s (32 atoms, 25 k-points, bands at 28 k-points) to 2.0 min (64 atoms, 15 k-points, bands at 18 k-points) on 16 vCPUs (AMD EPYC), summing to 3.5 min.", "r²SCAN single point with band energies, 2 runs (8 atoms, bands at 1 k-point): 6 s (5×5×5 k-mesh) and 8 s (75 k-points) on 4 vCPUs (AMD EPYC).", "HSE06 single point (8 atoms, 75 k-points): 9 s on 16 vCPUs (AMD EPYC).", "HSE06 single point, 2 runs (24 atoms, 9 k-points, cell with vacuum): 4.0 to 8.4 min each on 16 vCPUs (AMD EPYC).", "HSE06 single point, unfinished (48 atoms, 6 k-points, cell with vacuum): 5.0 h on 16 vCPUs (AMD EPYC).", "Together these used 88 vCPU-hours.", "These runs were for 3 cuts of its faces together."]}}